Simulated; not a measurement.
{"material": "amorphous Ti₈₂Bi₁₈ oxide", "nominal_atomic_percent": {"Bi": 6.19, "O": 65.64, "Ti": 28.18}, "how_its_cells_were_made": "The learned potential PET-MAD-S 1.6 cooled 6 melts of about 99 atoms (starting temperature 2900 to 3500 K) at 64 to 77 K/ps, with its pressure corrected to DFT's, to 45% of their starting temperature, and then to 300 K in a few ps. VASP, in r²SCAN+rVV10 without spin, then relaxed each glass's atoms and volume at 0 K. Springs kept the hot anions from pairing. So fast a quench leaves more disorder than a real glass has, and the composition may really crystallise or unmix.", "cell": "Number 5 of 6. One cell's values scatter about the glass's.", "atoms_in_the_cell": {"Bi": 6, "O": 65, "Ti": 28}, "structure": {"method": "A learned potential's quench, last relaxed in r²SCAN+rVV10 by our DFT code.", "cubic_cell_side_angstrom": 10.652, "positions_angstrom": {"Bi": [[3.91, 3.73, 3.42], [1.54, 3.0, 0.05], [9.75, 2.21, 5.28], [7.43, 6.98, 6.49], [1.53, 5.67, 5.92], [8.2, 9.72, 3.25]], "O": [[1.8, 8.46, 1.48], [0.1, 3.63, 6.94], [5.52, 4.41, 9.99], [8.22, 0.49, 9.31], [1.2, 7.41, 9.44], [7.99, 4.82, 9.48], [9.91, 9.2, 8.46], [5.88, 8.54, 2.65], [0.9, 1.65, 8.85], [7.72, 0.64, 1.93], [4.63, 1.85, 4.96], [7.96, 7.49, 9.11], [6.09, 6.83, 0.35], [7.78, 9.59, 7.25], [1.01, 7.6, 4.26], [7.94, 2.77, 8.19], [9.25, 0.04, 4.9], [5.39, 3.0, 7.96], [2.41, 2.13, 3.67], [0.9, 9.48, 6.39], [7.27, 1.92, 5.93], [5.88, 7.97, 5.38], [6.35, 10.6, 4.24], [3.29, 0.3, 9.53], [2.57, 5.49, 3.95], [5.46, 2.0, 2.48], [3.46, 8.17, 3.8], [3.84, 6.8, 1.58], [9.71, 6.57, 0.04], [3.47, 5.72, 9.75], [7.92, 6.23, 4.33], [9.99, 6.18, 7.72], [5.71, 4.92, 2.35], [7.65, 2.86, 0.6], [3.21, 1.46, 7.08], [1.24, 1.76, 5.87], [5.79, 0.43, 7.9], [5.53, 5.3, 7.23], [9.01, 9.14, 0.24], [7.96, 3.02, 3.32], [3.46, 4.0, 1.31], [10.43, 10.15, 2.38], [10.0, 1.42, 0.27], [0.82, 9.97, 10.36], [3.09, 3.03, 9.06], [10.32, 5.3, 3.59], [2.69, 7.33, 6.43], [2.81, 4.32, 7.0], [3.65, 8.47, 10.38], [9.78, 7.56, 2.39], [2.05, 0.96, 1.28], [0.14, 4.2, 9.42], [9.62, 0.81, 7.27], [3.8, 9.95, 5.55], [8.16, 4.71, 6.59], [4.4, 10.3, 1.38], [5.56, 1.69, 10.25], [1.87, 10.41, 4.13], [6.36, 9.54, 0.01], [10.34, 1.92, 3.12], [10.17, 3.78, 1.34], [6.17, 3.97, 4.79], [1.37, 6.0, 1.33], [9.26, 8.03, 5.61], [8.18, 5.47, 1.7]], "Ti": [[10.22, 5.52, 1.68], [4.27, 4.57, 8.36], [6.86, 3.11, 9.69], [9.76, 6.95, 4.08], [7.8, 9.33, 9.56], [7.56, 0.74, 7.48], [2.92, 1.02, 5.21], [5.1, 9.07, 4.35], [2.25, 8.75, 5.4], [5.86, 0.79, 1.15], [1.74, 2.66, 7.48], [1.2, 0.89, 2.88], [10.25, 0.43, 9.35], [2.47, 7.0, 10.62], [5.18, 8.38, 0.98], [6.64, 3.78, 6.59], [7.82, 6.19, 10.6], [9.55, 4.35, 8.2], [9.05, 2.23, 1.62], [6.27, 1.82, 4.23], [10.64, 8.93, 1.16], [4.71, 5.23, 0.8], [2.36, 7.04, 2.92], [9.77, 9.7, 6.49], [2.72, 10.11, 0.28], [10.08, 7.41, 9.02], [7.3, 4.77, 3.28], [4.41, 1.37, 8.53]]}}, "density": {"method": "The volume that VASP's r²SCAN+rVV10 gave after the learned potential's quench.", "known_error": "It was 4% from the measured density (root mean square) in 45 oxide glasses and dense films.", "g_per_cm3": 4.99}, "thermal_conductivity": {"method": "Calculated by the harmonic theory of Allen and Feldman, in r²SCAN+rVV10 without spin, by our plane-wave PAW DFT code. That relaxed the cell's atoms again at its volume, to 0.003 eV/Å, and found its force constants by perturbation theory, at 500 eV and Γ. They were interpolated to 4×4×4 wavevectors, with the long-ranged forces of the Born charges. A mode's diffusivity sums its couplings to the others by the heat flux, and we gave that sum's delta function a Gaussian's standard deviation of 1.2 meV, which is four spacings of the lower half of the modes. The modes have Bose–Einstein statistics, and the structure is frozen at every temperature. Anharmonicity, the long free paths of sound waves, any electrons' heat and a film's interfaces are left out.", "known_error": "It usually reads low, and it failed its check on films. For about 55 bulk oxide glasses at room temperature, it gave a median 0.8 of the measured value, and 0.65 to 1.1 for eight in ten. About a quarter of those were measured as diffusivities, which we multiplied by our own heat capacities. For 19 oxide and nitride films the median was 0.8 too, but that range was 0.5 to 1.6, and it predicted the changes between one laboratory's films no better than assuming none. In–Zn and In–Ga–Zn oxides read 0.45 to 0.75, and no oxide of Hf or Zr could be checked. Other temperatures are nearly unchecked, and the cold values can be much lower still, as Si₃N₄'s was at 100 K.", "at_300_k_w_per_m_k": 1.01, "along_x_y_and_z_at_300_k_w_per_m_k": [1.12, 0.939, 0.975], "by_temperature_w_per_m_k": {"100 K": 0.419, "150 K": 0.641, "200 K": 0.806, "250 K": 0.924, "300 K": 1.01, "400 K": 1.12, "500 K": 1.18, "600 K": 1.22}}, "dielectric_response": {"method": "Perturbation theory in r²SCAN+rVV10 by our DFT code, on a shifted 2×2×2 mesh, with the ions' part from the harmonic modes at Γ. One soft mode can dominate that part in a cell.", "known_error": "These weren't themselves checked against measurements. In 356 oxide cells both constants were a median 2% above those of a method in VASP, whose static constant erred by about 25% against measured oxides. That one was 1.6 to 1.8 times too high for five of nine films with much La or Zr, and only 0.4 to 0.6 of the four highest measured constants, those of Nb₂O₅, SrTa₂O₆, LaLuO₃ and a bismuth borate.", "electronic_dielectric_constant": 5.67, "static_dielectric_constant": 36.1, "mean_born_charges_e": {"Bi": 4.8, "O": -2.75, "Ti": 5.36}}, "run_times": ["r²SCAN+rVV10 relaxation, perturbation theory with a field and Allen–Feldman sums in our DFT code (99 atoms): 600 s on 16 vCPUs (AMD EPYC)."]}